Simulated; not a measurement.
{"formula": "KNbO3", "space_group": "Amm2", "property": "refractive index and optical absorption", "method": {"name": "r²SCAN by independent particles, moved to HSE06's gap, without excitons, local fields, phonons or spin–orbit coupling", "program": "dft", "known_error": "In our tests on 54 crystals with direct gaps over 1.2 eV, it missed the refractive index measured below the gap by 3% on average, while Abbe numbers were about a quarter too high, and absorption near the edge was often only half the measured."}, "notes": ["The onsets share the error of HSE06's gap. In our tests on 25 oxides of early transition metals to which it gave 2 to 4 eV, HSE06 missed the measured gap, mostly an edge of absorption, by 0.4 eV on average, and was usually too wide.", "The remaining notes are on the crystal's structure and ground state.", "The gap in r²SCAN is typically 20 to 30% too narrow, by our tests."], "values": {"refractive_index_at_long_wavelengths": 2.15, "electronic_permittivity": 4.6, "refractive_index_at_589_nm": 2.22, "refractive_index_at_589_nm_by_polarisation": {"along a": 2.27, "along b": 2.24, "along c": 2.15}, "birefringence_at_long_wavelengths": 0.091, "birefringence_at_589_nm": 0.113, "abbe_number": 22, "onset_of_direct_absorption_at_1_per_μm_eV": 4.4, "onset_above_band_gap_eV": 0.98, "onset_of_direct_absorption_at_10_per_μm_eV": 4.59, "direct_absorption_at_589_nm_per_μm": 0, "efficiency_of_an_ideal_solar_cell_0.5_μm_thick_by_direct_absorption_percent": 0.0}, "measured": ["The measured refractive index is 2.28, for light of 846 nm polarised along a, the higher of two indices (quoted by Ludlow et al., arXiv:physics/0102032, 2001). In this crystal's measurements the axes have been renamed where needed, so that a, b and c should be those of about 3.97, 5.70 and 5.72 Å. The papers and the calculated cell may name them otherwise.", "The measured refractive index is 2.13, for light of 846 nm polarised along c, the lower of two indices (quoted by Ludlow et al., arXiv:physics/0102032, 2001). In this crystal's measurements the axes have been renamed where needed, so that a, b and c should be those of about 3.97, 5.70 and 5.72 Å. The papers and the calculated cell may name them otherwise.", "The exciton's binding lowers it too, and only some calculations include that. It can lie above a calculated one where the gap is indirect or forbidden, or where it is read from a Tauc plot, which depends on the kind of transition that is assumed.", "An index that is measured with visible or near-infrared light lies above its long-wavelength limit, and the more so the nearer the light is to the gap.", "Measured: electronic permittivity 4.69.", "Measured: electronic permittivity 4.5 (single crystal, at 1060 nm, square of refractive index at 1.06 um).", "Measured: refractive index 2.3.", "Measured: refractive index 2.33 (perovskite, single crystal, at 514 nm, in the basal plane, 298 K).", "Measured: refractive index 2.1683 (single crystal, at 633 nm, along c).", "Measured: refractive index 2.2912 (single crystal, at 600 nm).", "Measured: refractive index 2.17 (single crystal, along c, n3).", "Measured: size of the birefringence 0.1789 (orthorhombic, single crystal, at 532 nm).", "Measured: size of the birefringence 0.1323 (orthorhombic, single crystal, at 1064 nm).", "Measured: size of the birefringence 0.1478 (single crystal)."], "structure": {"cell": {"a": 3.966, "b": 5.716, "c": 5.742}, "sites": [["K", "2a", 0, 0, 0], ["Nb", "2b", 0.5, 0, 0.4854], ["O", "2a", 0, 0, 0.5226], ["O", "4e", 0.5, 0.2463, 0.2703]], "relaxed_in": "r²SCAN", "starting_structure": "a measured one from the Crystallography Open Database"}, "ground_state": {"method": "r²SCAN", "program": "dft", "energy_above_hull_meV_per_atom": 0, "magnetic_order": "none"}, "notes_on_the_results": {"notes": ["Every transition is moved up by 0.96 eV, which makes the least direct gap 4.36 eV, as in HSE06. The band gap in HSE06 is 3.42 eV, and without phonons nothing is absorbed between the two.", "The transition across r²SCAN's least direct gap, at Γ, is allowed: its Kane energy 2|p|²/m is 2.03 eV, as a mean over polarisations (6.1 along a, 0.00 along b and 0.00 along c).", "Some polarisation reaches 1 per μm at 4.36 eV, and at 4.55 eV all of them do, a spread of 0.19 eV. By axis, it is first reached at 4.36 eV along a, 4.49 eV along b and 4.55 eV along c.", "Up to 11 eV, the mean ε₂, smoothed, has peaks of 8.9 at 6.6 eV and 4.6 at 9.6 eV."]}, "run_times": {"this_property": ["HSE06 single point with band energies (5 atoms, 128 k-points, bands at 2 k-points): 7 s on 16 vCPUs (AMD EPYC).", "r²SCAN single point with independent-particle optics, 2 runs (5 atoms, 250 k-points): 6 s (1 k-point for the optics, 14 empty bands) and 67 s (21 empty bands) on 4 vCPUs (AMD EPYC).", "Together these used 6.7 vCPU-minutes."]}}